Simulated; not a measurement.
{"formula": "Y2GeO5", "space_group": "P2_1/c", "property": "band gap", "method": {"name": "HSE06, without phonons or spin–orbit coupling, but for the values that name the coupling", "program": "dft"}, "notes": ["HSE06's band edges were sought on its k-mesh, at points where the ground state's bands lie at or near their edges, and where its own levels pointed to a narrower gap. So a place that symmetry doesn't fix is usually taken from those bands, and is only rough.", "Coordinates of k are in the reciprocal axes of the conventional cell."], "structure": {"cell": {"a": 9.33, "b": 6.914, "c": 6.77, "beta": 99.67}, "sites": [["Y", "4e", 0.0303, 0.1193, 0.2299], ["Y", "4e", 0.3496, 0.142, 0.9911], ["Ge", "4e", 0.2993, 0.6009, 0.9911], ["O", "4e", 0.105, 0.1206, 0.918], ["O", "4e", 0.1092, 0.6462, 0.9743], ["O", "4e", 0.2817, 0.0673, 0.2877], ["O", "4e", 0.3617, 0.0717, 0.6724], ["O", "4e", 0.4017, 0.691, 0.4921]], "relaxed_in": "r²SCAN", "starting_structure": "a calculated one from the Alexandria database"}, "values": {"band_gap_eV": 5.72, "gap_type": "indirect, but nearly direct", "valence_top_at": "near k = (0.11, 0.42, −0.02)", "conduction_bottom_at": "Γ", "least_direct_gap_eV": 5.73, "least_direct_gap_at": "Γ", "band_gap_with_spin_orbit_eV": 5.72}, "ground_state": {"method": "r²SCAN", "program": "dft", "energy_above_hull_meV_per_atom": 0, "band_gap_eV": 4.61, "magnetic_order": "none"}, "notes_on_the_results": {"notes": ["Spin–orbit coupling doesn't change the gap in r²SCAN on this structure, and so is taken not to change HSE06's."], "on_the_method": {"known_error": "In our tests on crystals other than halides to which it gave 4 to 6 eV, HSE06 missed 14 measured band gaps by 0.4 eV on average, nearly always too narrow, and 28 edges of absorption by as much, either way."}}, "run_times": {"this_property": ["HSE06 single point with band energies (32 atoms, 12 k-points, bands at 7 k-points): 35 s on 16 vCPUs (AMD EPYC).", "r²SCAN+SOC single point with band energies (32 atoms, 24 k-points, with a search for the band edges over many further k-points): 26 s on 16 vCPUs (AMD EPYC).", "Together these used 16 vCPU-minutes.", "Of these, the runs added for a study of the band edges with spin–orbit coupling (methods run: r²SCAN+SOC) used 6.9 vCPU-minutes.", "A calculation may also rest on runs that weren't added for it."]}}